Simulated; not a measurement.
{"film": "amorphous In–Ga oxide (In:Ga = 2:1)", "defect": "a doubly ionised oxygen vacancy", "series": "Oxygen vacancies in whole cells of amorphous In–Ga–Zn oxides, from film to film", "method": "Plane-wave PAW DFT in our DFT code, at the one k-point (¼, ¼, ¼) and at the film's own fixed lattice. r²SCAN found the structures, with the middle of a smooth cutoff at 330 eV in the searches and then at 540 eV. HSE06, DD-PBE0 and HISS are single points at those structures, at 510 eV. DD-PBE0 has 1/ε∞ = 0.259 of exact exchange, by the film's calculated ε∞, and HISS is a double range-separated hybrid. An even number of electrons was relaxed without spin, and then tested for a lower magnetic state in r²SCAN, but not in the hybrids. \"HSE06, relaxed\" has each structure converged again in HSE06. The search alone was at the k-point (½, ½, ½). A site is named by the metals about its O in the perfect film. A vacancy's site is the O's place that is left over when all O are matched to those by the least movement. The vacancy was relaxed at every O, and again with each near O halfway into it. Further starts came from a learned potential, which relaxed nine hard shakes at every O, and annealed the 16 lowest sites for 16 ps at up to 900 K. The neutral vacancy was relaxed at every O and about the lowest ionised forms, with metals drawn together, but had no anneal of its own, which may raise the level. A neutral form counts only if it keeps its electrons, though one that gives them to the conduction band may lie lower. A minimum or a hop wasn't kept if its atoms that move over 0.5 Å (16 or more, for a neutral form) form a chain across the cell, and so join their own images. A glass can relax for good when it's disturbed. So at low or limiting minima the defect was undone and the film relaxed, and any gain of over 0.05 eV was added back there, and at each minimum that is nearer to that film than to the first. That test can miss a gain, so a low site may still owe some of its depth to one. It can also find a gain that a form hadn't taken, which puts that form too high. A vacancy's O was put back in its own place and in other holes, 24 of them for the lowest sites. A minimum's chain across the cell was counted from the first film. But once the search had ended, up to two refused minima of charge +2 were tested further, if they lay over 0.05 eV under the lowest and had no chain as counted from a film that had relaxed for good. Each was kept if it stayed that low after more tests for a gain, and also after allowing for its change against plain vacancies in a cell four times as large. A gain that those tests found was also added back at any kept minimum that is nearer to its film than to every earlier one. The table's energies are r²SCAN single points at 540 eV on the search's structures. An O's lowest minimum may also be one that the search for hops came upon, and the low sites were searched hardest. The cell's lowest were relaxed again at 540 eV. A linear fit of ours, of the hybrids' energies to interatomic distances, then picked any further minima of charge +2 that a hybrid might put under the lowest, and up to three of those were converged too. One was passed over if it lay in another relaxed film, or if its own or a neighbour's undoing showed a gain in r²SCAN, or by that fit one of over half its depth in a hybrid. No value is the fit's. A formation energy has the Fermi level at the same method's conduction edge, with the atoms at rest, counts O from ½O₂ and H from ½H₂, and has Kumagai and Oba's correction for a charge's images, as the mean over the cell's converged structures at that charge. The level is the Fermi level at which the lowest forms that were found at the two charges tie, wherever they lie in the cell. It's counted from that edge, so one in the gap is negative. Lengths, charges and harmonic wavenumbers are r²SCAN's. In, Ga and Zn count as bonded to O within 2.65, 2.35 and 2.5 Å, and to H within 2.45, 2.2 and 2.25. A bond to O is broken or made if it passes that by 0.15 Å on both sides.", "film's_making": "The film is modelled by 8 cubic, periodic and stoichiometric cells of 180 atoms, with no surface and no hydrogen of their own. A learned potential cooled each from a melt, at 10 K/ps from 1,900 to 700 K, at no pressure. r²SCAN relaxed the cells to zero pressure, though a cube keeps a shear stress of about 1 GPa, and aged them: it put a vacancy (neutral, and +2) or a proton at each O, or a hydride beside each metal atom, relaxed, undid that and relaxed again, and kept any form that was over 0.04 eV lower with no O–O or metal–metal bond. A wider search can still find lower ones. A sputtered or ALD film isn't made so, and its structure may differ.", "known_errors": "In six cells of different compositions, r²SCAN's search for the ionised vacancy went on with more starts at every O, about 65% more hops and a longer anneal at 1,000 K, which lowered the lowest site in two, by 0.05 and 0.15 eV (2 and 10% of the long-range barrier). None of those cells was of lowered density. A minimum that is nearer to several relaxed films than to the first takes the greatest of their gains, which may be too much. At the search's own sites every method takes r²SCAN's gain, which the lowest has in about a third of the cells. Some of a site's depth in a hybrid may be a gain of the film's that r²SCAN lacks. The remaining tests were of defects at single sites in such films. Forms in five compositions were relaxed again in cells eight times as large, in r²SCAN at the lower cutoff and with no new search. Some bare vacancies then gave their electrons to the band, and fell by 0.4 to 1.5 eV (30% of r²SCAN's gap or more), so the small cell can hold forms that a film wouldn't. They were all three neutral ones whose filled level lay within 0.3 eV of the conduction edge, three of 13 from there to 0.7, and seven of nine at +1 within 0.6, but none of 13 deeper forms. With electrons kept at the defect, 39 levels moved by 0.05 eV (root mean square; 4% of that gap), and 81 formation energies by 0.06, but 20 others, in which more than five atoms move over 0.5 Å, by 0.18 (15%). At the same structures, 16 r²SCAN levels differed in VASP by 0.04 eV, and 40 formation energies by 0.07 (root mean squares; 3 and 5% of the gap). From each method's conduction edge, 29 levels lay on average 0.57 eV higher in r²SCAN than in the RPA with G₀W₀'s edge, and 0.40 higher in HSE06 (19 and 14% of G₀W₀'s gap). DD-PBE0's and HISS's differed from the RPA's by 2 and 5% of it (root mean squares), though their gaps are 17% wider.", "lab_check": "We found no measured thermodynamic level or formation energy of this defect in an amorphous film, so those and their trends with composition are unchecked. In crystalline ZnO, each method makes the vacancy deep, with no stable +1 charge, as is observed. Its filled level's depth there was 32% (1.0 eV) less than its absorption peak's energy in HSE06, which misses our bar of 0.8 eV, and 9 to 11% less in DD-PBE0 and HISS. With no bar set, 53 neutral vacancies' filled levels in amorphous InGaZnO₄ were compared with the mean optical depths of states in two sorts of transistor, which were put down to vacancies only by comparison with DFT. On average HSE06's were 17 and 31% too shallow, DD-PBE0's 36 and 13% too deep, and HISS's within 15%. HSE06's gap of amorphous InGaZnO₄ is 21% under measured ones, and DD-PBE0's and HISS's are 8 to 9% over.", "cell": {"name": "cell 5", "atoms": "In48 Ga24 O108", "side_Å": 13.2, "film's_density_g/cm³": 6.44, "defects_per_cm³": "4e+20"}, "table_in_r²SCAN": {"columns": "the O that was taken out and its metals; after a plain relaxation, the O whose place is vacant, the furthest move of an atom in Å and the energy; and the energy of the lowest minimum that was found with the first O's place vacant. Energies are in eV, over the table's lowest.", "rows": ["72 In3Ga 72 0.7 2.36 2.36", "73 In2Ga 73 1.1 1.58 1.58", "74 In3Ga 74 1.1 2.53 2.53", "75 In4 130 2.0 0.84 none", "76 In3 76 1.2 0.67 0.66", "77 In4 77 1.0 0.41 0.27", "78 In2Ga 78 1.2 2.56 2.56", "79 In3Ga 98 2.4 1.01 1.49", "80 InGa2 80 1.0 2.32 2.32", "81 In3 81 1.0 2.10 1.99", "82 In2Ga2 155 1.6 0.25 0.32", "83 In3Ga 77 1.6 0.76 1.94", "84 In4 77 1.6 0.26 1.09", "85 In4 85 1.2 1.05 1.05", "86 In2Ga 86 1.3 2.50 2.01", "87 In4 87 0.6 2.46 2.46", "88 In2Ga2 129 2.2 0.66 1.22", "89 In2Ga 89 1.0 1.66 1.66", "90 In3Ga 90 0.6 2.16 2.16", "91 In2Ga 91 0.9 2.62 2.37", "92 In2Ga 92 1.0 2.56 2.49", "94 InGa2 94 0.6 1.67 1.67", "95 In3Ga 109 1.7 1.12 1.12", "96 In3Ga 96 0.9 2.75 2.63", "97 In3Ga 97 0.7 2.73 2.40", "98 Ga3 98 1.3 1.01 1.01", "99 In3Ga 99 0.6 1.35 1.35", "100 In4 100 1.4 2.52 2.52", "101 In3 98 1.5 1.01 1.02", "102 In4 102 0.5 2.31 2.04", "103 In2Ga 103 1.2 2.59 2.09", "104 In2Ga 129 2.7 0.66 none", "105 In3Ga 105 1.0 1.32 1.18", "106 In3Ga 106 0.5 1.80 1.59", "107 In3Ga 107 0.7 2.35 2.33", "108 In4 108 0.8 2.12 2.11", "109 InGa2 109 0.7 0.35 0.27", "110 In2Ga 110 1.1 2.63 2.33", "111 In3Ga 111 1.3 0.72 0.60", "112 In3 112 1.6 2.52 2.52", "113 In2Ga 113 0.6 2.31 2.18", "114 In2Ga 114 1.1 1.66 1.61", "115 InGa2 115 1.1 1.53 1.53", "116 In2Ga2 77 3.0 0.27 2.56", "117 In2Ga2 117 0.7 1.63 1.63", "118 InGa2 157 1.7 1.55 1.97", "120 In3Ga 120 0.5 2.41 2.39", "121 In2Ga 121 1.1 1.95 1.45", "123 In4 123 0.8 0.98 0.75", "124 In2Ga 124 1.1 2.00 2.00", "125 In3Ga 129 2.7 0.66 2.33", "126 In2Ga2 126 0.8 2.80 2.75", "127 In3Ga 127 1.3 3.44 3.44", "128 In2Ga 111 3.4 0.60 none", "129 In2Ga2 129 1.0 0.66 0.60", "130 In3Ga 130 1.0 0.82 0.75", "131 In3Ga 131 1.2 2.04 2.04", "132 In2Ga 159 2.1 1.65 2.80", "133 In3Ga 133 1.1 1.89 1.89", "134 In4 134 0.9 2.31 2.23", "135 In3Ga 92 1.6 2.49 2.75", "136 In2Ga2 136 0.4 2.12 2.11", "137 In3Ga 137 0.8 1.45 1.45", "138 InGa2 138 1.4 2.18 2.18", "139 In3Ga 139 0.6 2.33 2.33", "140 In4 140 0.3 2.22 2.13", "141 In3Ga 141 0.5 1.88 1.83", "142 In3Ga 77 3.0 0.27 0.91", "143 In3Ga 143 1.0 1.08 1.08", "144 In3Ga 144 1.4 3.31 2.79", "145 In2Ga 145 0.7 2.40 2.40", "146 InGa2 146 0.9 1.93 1.78", "147 In3 130 2.3 0.82 2.57", "148 In3 148 1.4 1.21 1.18", "149 In4 149 0.9 3.07 2.53", "150 In3Ga 150 0.5 2.49 2.44", "151 In2Ga 151 1.2 0.87 0.87", "152 In3Ga 171 2.6 1.72 none", "153 In4 161 2.3 0.90 1.10", "154 In2Ga 154 0.6 1.84 1.84", "155 In3Ga 155 1.2 0.22 0.00", "156 In2Ga 156 0.8 1.74 1.41", "157 InGa2 157 1.2 1.62 1.55", "158 In2Ga2 158 0.8 1.88 1.88", "159 In3Ga 159 1.3 1.65 1.65", "160 InGa2 111 2.4 0.82 none", "161 In3 161 0.8 0.90 0.76", "162 In3Ga 162 0.7 2.88 2.88", "165 InGa2 165 0.9 1.62 1.62", "166 In3Ga 166 1.1 2.64 2.62", "167 In2Ga 179 2.1 1.23 2.00", "168 In3 168 1.2 1.92 1.80", "169 InGa2 155 2.0 0.25 0.69", "170 InGa2 109 1.5 1.15 0.64", "171 In3Ga 171 1.2 1.72 1.72", "172 In3Ga 148 2.7 1.21 3.36", "173 In2Ga 173 0.8 1.96 1.79", "174 In2Ga2 111 1.5 0.82 1.87", "175 In3Ga 175 0.7 1.44 1.08", "176 In4 176 1.3 0.37 0.37", "177 In3Ga 177 0.9 2.44 2.44", "178 In4 178 0.9 2.79 2.79", "179 In2Ga 179 1.0 1.13 1.13"], "after_a_plain_relaxation": {"mean_eV": 1.66, "standard_deviation_eV": 0.8, "mean_by_metals_eV": {"In2Ga2": "1.23 at 9 sites", "In3": "1.39 at 8 sites", "InGa2": "1.41 at 13 sites", "In4": "1.64 at 15 sites", "In3Ga": "1.79 at 37 sites", "In2Ga": "1.88 at 23 sites"}}}, "O_whose_plain_relaxation_failed_or_spanned_the_cell": {"In2Ga": 1, "Ga3": 1}, "cell's_gap_eV": {"r²SCAN": 1.41}, "lowest_at_charge_+2": [{"site": "O 155 (In3Ga)", "its_metals_in_the_perfect_film_(and_how_many_O_each_has)": "Ga at 1.88 Å (5 O), In at 2.11 Å (6 O), In at 2.22 Å (7 O), In at 2.33 Å (7 O)", "film's_change": {"furthest_move": "O by 2.21 Å", "move_over_0.5_Å": "15 O, 4 In and 3 Ga", "bonds_broken": "8 In–O and 5 Ga–O", "bonds_made": "10 In–O and 4 Ga–O"}, "formation_energy_eV": {"r²SCAN": 0.98}, "notes": ["Here or in a minimum beside it the film itself has relaxed for good, for which 0.33 eV, from the search, was added to every method's energy."]}, {"site": "O 155 (In3Ga)", "its_metals_in_the_perfect_film_(and_how_many_O_each_has)": "Ga at 1.88 Å (5 O), In at 2.11 Å (6 O), In at 2.22 Å (7 O), In at 2.33 Å (7 O)", "film's_change": {"furthest_move": "O by 1.17 Å", "move_over_0.5_Å": "6 O and 1 In", "bonds_broken": "4 In–O and 1 Ga–O", "bonds_made": "5 In–O and 2 Ga–O"}, "formation_energy_eV": {"r²SCAN": 1.18}, "notes": ["Here or in a minimum beside it the film itself has relaxed for good, for which 0.21 eV, from the search, was added to every method's energy."]}], "lowest_at_charge_0,_from_228_starts": [{"site": "O 101 (In3)", "trapped_electrons": {"of_the_highest_filled_level": "In with 3 O has 21% (and gains 0.63 e), In with 4 O has 13% (and gains 0.43 e)", "closest_of_those_metals": "In–In at 2.86 Å, against 3.60 in the perfect film"}, "film's_change": {"furthest_move": "In by 0.60 Å", "move_over_0.5_Å": "1 In", "bonds_broken": "2 In–O", "bonds_made": "1 In–O"}, "formation_energy_eV": {"r²SCAN": 2.43}}, {"site": "O 101 (In3)", "trapped_electrons": {"of_the_highest_filled_level": "In with 3 O has 21% (and gains 0.63 e), In with 4 O has 13% (and gains 0.43 e)", "closest_of_those_metals": "In–In at 2.86 Å, against 3.60 in the perfect film"}, "film's_change": {"furthest_move": "In by 0.60 Å", "move_over_0.5_Å": "1 In", "bonds_broken": "1 In–O"}, "atoms_within_3.5_Å_xyz": "In 1.59 0.43 0.56; In -0.95 1.57 -0.07; O 1.39 -1.63 0.28; In -0.78 -2.13 0.05; O -1.64 -0.95 1.68; O -0.74 0.32 -2.60; O 1.95 1.18 -1.56; Ga -0.47 -0.04 2.82; Ga 1.07 -0.02 -2.69; O -1.09 1.87 2.14; O 1.24 0.72 2.72; O -0.82 -2.57 -1.97; O -2.94 -0.88 -1.31", "formation_energy_eV": {"r²SCAN": 2.46}}], "level_(+2/0)_from_the_conduction_edge_eV": {"r²SCAN": 0.73}, "methods_agree_on_its_sign": true, "notes": ["The defect was undone at 24 minima of charge +2, and gains of up to 0.33 eV were added back at 26 of all 355."], "run_times": ["rough r²SCAN relaxations of a search, in our DFT code, 125 runs (179 atoms): 160 to 2,402 s each on 4 vCPUs (AMD EPYC, Intel Xeon).", "relaxations with a learned potential, and not DFT, 2 runs (179 atoms): 116 to 122 s each on one shared H100.", "anneals by molecular dynamics, and relaxations with a learned potential, and not DFT, 2 runs (179 atoms): 365 to 395 s each on one shared H100.", "r²SCAN single points at the search's sites, with the search for lower states, in our DFT code, 7 runs (179 atoms): 62 to 131 s each on one H100.", "r²SCAN relaxation and single point, in our DFT code, 10 runs (179 to 180 atoms): 230 to 771 s each on 8 vCPUs (AMD EPYC, Intel Xeon).", "single points in HSE06, DD-PBE0, HISS, with the search for lower states, in our DFT code, 14 runs (179 atoms): 41 to 66 s each on one H100.", "HSE06 relaxation and single point, in our DFT code, 9 runs (179 atoms): 22 to 33 s each on one H100.", "single points in HSE06, DD-PBE0, HISS, with the search for lower states, in our DFT code (180 atoms): 40 s on one H200.", "HSE06 relaxation and single point, in our DFT code (180 atoms): 22 s on one H200.", "rough r²SCAN relaxations of a search, in our DFT code (180 atoms): 73 s on 8 vCPUs (AMD EPYC).", "single points in r²SCAN, HSE06, DD-PBE0, HISS, with the search for lower states, in our DFT code (180 atoms): 133 s on one H200.", "single points in HSE06, with the search for lower states, in our DFT code (180 atoms): 39 s on one H200.", "the whole cell's rough r²SCAN force constants, by finite differences, in our DFT code, 12 runs (179 atoms): 145 to 196 s each on one H100.", "r²SCAN saddle search and single point, in our DFT code, 5 runs (179 atoms): 233 to 1,031 s each on 8 vCPUs (AMD EPYC, Intel Xeon).", "HSE06 saddle search and single point, in our DFT code, 4 runs (179 atoms): 35 to 45 s each on one H100.", "the molecule O₂ in each method, in our DFT code (2 atoms): 82 s on one H200."]}